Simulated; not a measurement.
{"formula": "Zn5Se4S", "space_group": "R3m", "property": "point defect", "of": {"defect": "interstitial H"}, "method": {"name": "HSE06 supercell at one k-point, with the atoms held where r²SCAN left them after a search in PBEsol, and corrected for its size", "program": "VASP 6.6.1, with our DFT code for the band gap and the permittivities, and pydefect 0.10.1 for the correction", "known_error": "Hydrogen's levels were 0.09 eV from measured ones on average in eight semiconductors."}, "notes": ["Charges from +1 to −1 were calculated, in a supercell of 70 atoms whose images lie 10.5 Å apart. There, at one mean-value k-point, away from Γ, VASP relaxed eleven defect structures with PBEsol, and then, with r²SCAN, the best at each charge that the defect held. A relaxation stops, often at its first step in the second functional, once it is predicted to gain under 4 meV more in the first or 8 meV in the second, and that gain is counted. One that runs out of steps may have up to 50 meV left. The size correction (after Kumagai and Oba) uses a static permittivity of 9.3 to 9.4 by axis.", "Only its likeliest places were calculated, so a lower one may have been missed. Only the nearest neighbours are listed, so longer bonds may be left out.", "The remaining notes are on the crystal's structure and ground state.", "The gap in r²SCAN is typically 20 to 30% too narrow, by our tests."], "caution": "Some of these results are doubtful; see the notes after them.", "structure": {"cell": {"a": 3.967, "c": 48.6}, "sites": [["Zn", "3a", 0, 0, 0], ["Zn", "3a", 0, 0, 0.1978], ["Zn", "3a", 0, 0, 0.3956], ["Zn", "3a", 0, 0, 0.5988], ["Zn", "3a", 0, 0, 0.7968], ["Se", "3a", 0, 0, 0.1474], ["Se", "3a", 0, 0, 0.5484], ["Se", "3a", 0, 0, 0.7464], ["Se", "3a", 0, 0, 0.9495], ["S", "3a", 0, 0, 0.3476]], "relaxed_in": "r²SCAN", "starting_structure": "a calculated one from the Materials Project"}, "values": {"host_band_gap_eV": 2.45, "stable_charges": [1, -1], "transition_levels": [{"charges": "+1/-1", "above_valence_band_eV": 1.67, "below_conduction_band_eV": 0.78}]}, "ground_state": {"method": "r²SCAN", "program": "our DFT code", "energy_above_hull_meV_per_atom": 8, "magnetic_order": "none"}, "repeats": [{"of": "the study of a defect in HSE06", "report": ["Our DFT code repeated one HSE06 run for each charge that counts, on the structure that was picked from VASP's runs, with its own PAW files. Counting from the valence-band top, it has (+1/−1) at 1.65 eV (1.67 eV). VASP's values are in brackets. The gap, the step from the supercell's k-point to the true valence-band top and the permittivity weren't repeated. Our DFT code's orbitals weren't examined, so VASP's runs decide which states count."], "run_times": {"this_calculation": ["Our DFT code, HSE06 single point, 4 runs (1 k-point): from 2.0 min (70 atoms) to 4.0 min (71 atoms, spin-polarised) on 16 vCPUs (AMD EPYC), summing to 10 min.", "pydefect, finite-size charge corrections, 2 runs: 2 to 3 s each on 4 vCPUs (AMD EPYC).", "Our DFT code, r²SCAN single point with band energies (10 atoms, 100 k-points, bands at 26 k-points): 17 s on 4 vCPUs (AMD EPYC).", "Together these used 2.8 vCPU-hours."]}}], "notes_on_the_results": {"notes": ["VASP then ran HSE06 on four of the defect's structures and on the perfect cell, with the atoms held. Those are the states that were stable in r²SCAN or might become so, and the hybrid hasn't tested any other charge. The valence-band top is the perfect cell's highest level, moved by r²SCAN's step from its k-point to the true top, and the gap of 2.5 eV is HSE06's by our DFT code.", "As the Fermi level rises through the gap, the defect's charge goes from +1 to −1. (+1/−1) lies 1.67 eV above the valence-band top and 0.78 eV below the conduction-band bottom. It takes more than one electron at once (negative U), and there the charge 0 lies 0.67 eV higher.", "Counting from the valence-band top, the study from r²SCAN's energies, in the same gap, has (+1/−1) at 1.55 eV.", "At a charge of +1, it has 1 S at 1.35 Å, and one Zn atom has moved 0.8 Å away from it. At a charge of −1, it has 2 Zn at 1.66 to 1.84 Å.", "HSE06 often makes so wide a gap too narrow, by a few tenths of an eV or, in the widest, by over 2 eV, so levels may lie further from one edge or both than is given, and one just inside the true gap may be missed."]}, "run_times": {"this_property": ["Our DFT code, r²SCAN single point (10 atoms, 49 k-points): 9 s on 4 vCPUs (AMD EPYC).", "Our DFT code, HSE06 single point (10 atoms, 49 k-points): 25 s on 16 vCPUs (AMD EPYC).", "Our DFT code, r²SCAN single point with band energies (10 atoms, 100 k-points, bands at 4 k-points): 13 s on 4 vCPUs (AMD EPYC).", "Our DFT code, r²SCAN DFPT Γ-point phonons, permittivity and Born charges with their ground state (10 atoms, 100 k-points, further k-points of its own for the field's response): 76 s on 16 vCPUs (AMD EPYC).", "pydefect, finite-size charge corrections, 17 runs: 2 to 3 s each on 4 vCPUs (AMD EPYC), summing to 37 s.", "Its runs, timed or not, include those on the perfect crystal, and the semilocal search for the defect's structures."]}}